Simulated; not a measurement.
{"formula": "La2Mo2O9", "space_group": "P1", "property": "orbital make-up of the electronic states", "method": {"name": "r²SCAN, with Löwdin's projections of the states", "program": "our DFT code", "known_error": "In our tests on 61 crystals, our DFT code and VASP agreed within 0.05 eV on a centre and 1 point on a share nine times in ten, but another choice of orbitals often changes a share by 10 to 60% of itself, and typically moves a centre by 0.1 eV, or by 0.3 for an early metal's d and 0.7 for a metal's p."}, "notes": ["Our DFT code projects the states on free atoms' orbitals, made orthogonal by Löwdin's method, and our own script averages over energy, so counts and shares are approximate.", "A shell's centre is the mean energy of the middle 80% of its filled states, over all its element's atoms, and its marks are the means around their 10% and 90% points. Its count includes its share of the bonds, so a formally empty shell has one too.", "What a shell has below the lowest energy that is counted, as in the 2s bands of N, O and F, is left out, so its count can be short.", "Energies are from the valence-band top, and states are counted down to −12 eV. A shell may have gaps between its marks, so its centre is a mean and needn't be a level. Weight in a distant band can pull a mark far out, and the centre too.", "The shares of the highest filled and the lowest empty state are means over any states that are degenerate with them. Those within 0.3 eV can differ, since a flatter band nearby can outweigh that state.", "The rest of the states lies in shells that aren't named, such as most elements' outer s, or in no orbital, as between the atoms. Most metals' empty p shells aren't projected on, so their neighbours' counts and shares take in part of that weight.", "The d shell of La is wide enough to take in part of the neighbours' states, so its weight in the filled states can be too high.", "The f shell of La is empty in the free atom, so its count is mixed in from other states, and its weight in the filled states depends much on the projection.", "r²SCAN puts the empty f levels of La too low, so their share of the lowest empty states can be too high.", "The remaining notes are on the crystal's structure and ground state.", "In a wide-gap oxide of Ti, V, Nb, Ta, Mo or W, the gap in r²SCAN is typically 0 to 15% below the measured edge of absorption, by our tests."], "structure": {"cell": {"a": 7.177, "b": 7.218, "c": 7.234, "alpha": 92.16, "beta": 91.44, "gamma": 90.25}, "sites": [["La", "1a", 0, 0, 0], ["La", "1a", 0.1788, 0.3116, 0.5004], ["La", "1a", 0.5089, 0.7889, 0.7454], ["La", "1a", 0.7367, 0.5184, 0.1749], ["Mo", "1a", 0.1838, 0.4555, 0.9768], ["Mo", "1a", 0.54, 0.9807, 0.1941], ["Mo", "1a", 0.6447, 0.3268, 0.638], ["Mo", "1a", 0.986, 0.8391, 0.5221], ["O", "1a", 0.0073, 0.9789, 0.3311], ["O", "1a", 0.0354, 0.6508, 0.0186], ["O", "1a", 0.057, 0.3222, 0.1623], ["O", "1a", 0.1034, 0.249, 0.8216], ["O", "1a", 0.1936, 0.8891, 0.6456], ["O", "1a", 0.2786, 0.5353, 0.7508], ["O", "1a", 0.3507, 0.9228, 0.0248], ["O", "1a", 0.3937, 0.1151, 0.3419], ["O", "1a", 0.3989, 0.4774, 0.0993], ["O", "1a", 0.5012, 0.1459, 0.7082], ["O", "1a", 0.5233, 0.4684, 0.4791], ["O", "1a", 0.6243, 0.8214, 0.3707], ["O", "1a", 0.6901, 0.8085, 0.0246], ["O", "1a", 0.6962, 0.1609, 0.1262], ["O", "1a", 0.7061, 0.4787, 0.8285], ["O", "1a", 0.8261, 0.9038, 0.697], ["O", "1a", 0.8424, 0.2508, 0.5217], ["O", "1a", 0.974, 0.6017, 0.4476]], "relaxed_in": "r²SCAN", "starting_structure": "a calculated one from the Alexandria database"}, "values": {"filled_shells": {"La 5d": {"electrons_per_atom": 1.0, "centre_eV": -2.75, "lower_mark_eV": -4.6, "upper_mark_eV": -0.6}, "La 4f": {"electrons_per_atom": 0.2, "centre_eV": -1.67, "lower_mark_eV": -3.9, "upper_mark_eV": -0.3}, "Mo 4d": {"electrons_per_atom": 3.4, "centre_eV": -4.06, "lower_mark_eV": -4.9, "upper_mark_eV": -2.9}, "O 2p": {"electrons_per_atom": 4.7, "centre_eV": -2.14, "lower_mark_eV": -4.4, "upper_mark_eV": -0.4}}, "shares_within_0.3_eV_of_the_valence_band_top_percent": {"O 2p": 92, "La 5d": 3, "La 4f": 1, "Mo 4d": 1, "the rest": 3}, "shares_within_0.3_eV_of_the_conduction_band_bottom_percent": {"Mo 4d": 57, "O 2p": 29, "La 5d": 6, "La 4f": 3, "the rest": 4}, "shares_of_the_highest_filled_state_percent": {"O 2p": 92, "La 5d": 3, "La 4f": 1, "Mo 4d": 1, "the rest": 3}, "shares_of_the_lowest_empty_state_percent": {"Mo 4d": 58, "O 2p": 27, "La 5d": 10, "La 4f": 1, "the rest": 3}}, "ground_state": {"method": "r²SCAN", "program": "our DFT code", "energy_above_hull_meV_per_atom": 22, "magnetic_order": "none"}, "notes_on_the_results": {"notes": ["The remaining notes are on the crystal's structure and ground state.", "Another structure of this formula, one built by analogy in space group P-1, lies 22 meV per atom below the crystal."]}, "run_times": {"this_property": ["Our DFT code, r²SCAN single point with density of states (26 atoms, 4×4×4 k-mesh, 8×8×8 k-mesh for the density of states): 3.3 min on 16 vCPUs (AMD EPYC)."]}}